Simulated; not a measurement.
{"series": "the step X–H → bare X + H in a nearby bond, in a cell of charge +1 (X is the site's own atom), at the dangling bonds in a stack of Al₂O₃ on In-terminated InAs(001)", "what_changes": "the site", "about": "These values are gathered from the members' own records, and the series may have further members that aren't given here. A pair of members is compared in the methods that have both. The methods disagree on it if two put it in opposite orders, each by more than any stated margin, and it's otherwise too close to tell if one is within that margin. Signs are counted likewise. A percentage is null where the mean size is within the margin. Agreement between methods doesn't show that they're right.", "quantities": [{"quantity": "the top's height over the separated reactants, with the site neutral, any molecule in the gas and any carrier at the band edge of InAs, in eV", "methods_and_checks": ["Plane-wave PAW DFT, with waves that fade out about a cutoff of 510 eV and end at 561, the one k-point (¼, ¼, ¼) and 0.01 eV of Gaussian smearing. A learned potential proposed each route, and r²SCAN and HSE06 each relaxed its ends and its elastic band, unless a member's note says otherwise. The other hybrids are single points on HSE06's path, and the other functionals on r²SCAN's. Each member has its own lowest route, so the partner atoms can differ, as well as what the series changes. A route has a start and an end. Each is this route's own local minimum, with the reactants or the products side by side, and their lowest form can lie well under it. Against 10 measured activation energies of H₂'s reaction with dangling bonds and of the H's loss, with zero-point terms, HSE06 was 0.35 eV off on average (16% of their size). That missed our marks, but beat predicting no change between like cases. The others' mean misses were: HISS 0.36 eV (17%), r²SCAN 0.39 eV (18%). At the Si and Ge of a channel, its barriers counted from H₂ in the gas were on average 0.33 eV too low (21%), and its energies to free an H atom 0.48 eV too high (18%). Some of the measured barriers count from H₂ dissolved in the oxide, which could move that first error by 0.1 eV (6%) either way. Those are all in Si, SiGe, SiC or SiO₂, and no other material's, passivant's or step's energy was checked. For Al₂O₃ on In-terminated InAs(001), the HSE06 barrier for holes from InAs into amorphous Al₂O₃, as a mean over its interfaces, is 0.59 eV (22%) under the median of 2 laboratories' measurements. For Al₂O₃ on In-terminated InAs(001), the HSE06 barrier for electrons from the valence edge of InAs into amorphous Al₂O₃, as a mean over its interfaces, is 0.10 eV (3%) under the median of 2 laboratories' measurements. "], "members": [{"member": "a dangling bond on In, backed by two As and one O, at H112, 0.7 Å into the InAs from interface 2, the lower cation-terminated (001) face of InAs under Al₂O₃", "note": "In HSE06 In8 doesn't end bare, but bonded to O202 too. In HSE06 and r²SCAN an atom over 5 Å away moves by over 0.4 Å between the ends, so the energies may include a change in the stack itself.", "HSE06": 0.68, "HISS": 0.69, "r²SCAN": 0.77}, {"member": "a dangling bond on In, backed by two As and two O, at H100, 1.0 Å into the InAs from interface 1, the upper cation-terminated (001) face of InAs under Al₂O₃", "note": "In HSE06 and r²SCAN H257 ends on As80 alone, and not midway in a bond. In HSE06 and r²SCAN an atom over 5 Å away moves by over 0.4 Å between the ends, so the energies may include a change in the stack itself. In HSE06 the start lies under 0.03 eV below the top, and so is hardly a minimum. In HSE06 the path from the start has to climb at least 0.45 eV out of a well past the top, which is more than its barrier. So no rate is given that way. In HSE06 the path passes a well of at least 0.45 eV, so it is more than one step, and only one of its tops was climbed. The two paths differ in whether O180–Al240 changes, so some of the functionals' spread may come from that.", "r²SCAN": 0.32}]}]}